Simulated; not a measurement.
{"material": "amorphous Hf₅₅La₃₉Ti₆ oxide", "family": "amorphous high-κ oxides", "design": {"base": "Hf", "second": "La", "second_percent": 39, "third": "Ti", "third_percent": 6, "fourth": null, "fourth_percent": 0, "nitrogen": 0}, "nominal_atomic_percent": {"Hf": 19.61, "La": 13.9, "O": 64.35, "Ti": 2.14}, "method": "The learned potential PET-MAD-S 1.6 cooled 6 melts of about 100 atoms (starting temperature 4300 to 4500 K) at 95 to 300 K/ps, with its pressure corrected to DFT's, to 45% of their starting temperature, and then to 300 K in a few ps. r²SCAN+rVV10 then relaxed each glass's atoms and volume at 0 K. Springs kept the hot anions from pairing. So fast a quench leaves more disorder than a real glass has, and the composition may really crystallise or unmix. VASP then calculated the cells in r²SCAN+rVV10 at one k-point, without spin. A cell counts as relaxed if no force is over 0.15 eV/Å. A learned potential proposes how the ions follow a strain or a field, and directions in which it slides are pinned. That can leave one cell's modulus a fifth too high. The moduli are Voigt's averages, an upper bound. Neighbours are counted within 1.32 times the cation's usual distance to its three nearest anions, and their means are over the cations. The mean bond length averages each kind of bond's median. The formation energy is from the elements' crystals and molecules, whose runs had their own cutoff and k-meshes, with no correction. The electrons' responses are plain r²SCAN's. The spectrum is of independent electrons on a finer mesh, with the empty bands raised by HSE06's shift. Tauc's line is fitted where α is 30,000 to 200,000 per cm, and no gap is given where it ends well below the cells' lowest transitions. The index is at 633 nm, from ε∞ in a finite field, with that spectrum's dispersion.", "check_against_measurements": {"summary": "Against measurements on dense films and bulk glasses of oxides and oxynitrides, this method's mean error, and its root-mean-square error in a change, were: density 1% low and 5% (45 cases); Young's modulus 18% low and 21% (29 cases); index 1% high and 3% (34 cases); dielectric constant κ 3% low and 37% (76 cases); Tauc gap 13% low and 23% (31 cases, and 1 with no value). Over amorphous materials of all sorts, they were 1% high and 2% for 50 bond lengths, and 1% high and 13% for 53 coordination numbers. No formation energy or thermal conductivity was compared.", "properties": {"density": {"bar": "met", "least_change_taken_as_resolved": "12%"}, "Young's modulus": {"bar": "missed, with an error in a change of 21% (23% among films), against a bar of 11% and 64% for predicting no change", "least_change_taken_as_resolved": "26%"}, "refractive index": {"bar": "missed, with an error in a change of 4.1% among films, against a bar of 3.5% and 19% for predicting no change", "least_change_taken_as_resolved": "7%"}, "dielectric constant κ": {"bar": "missed, with an error in a change of 37% (45% among films), against a bar of 15% and 90% for predicting no change", "least_change_taken_as_resolved": "57%"}, "Tauc gap": {"bar": "missed, with an error in a change of 23%, against a bar of 9% and 39% for predicting no change", "least_change_taken_as_resolved": "26%"}, "mean bond length": {"bar": "missed, with an error in a change of 2.7% among films, against a bar of 2% and 22% for predicting no change", "least_change_taken_as_resolved": "4%"}, "mean coordination number": {"bar": "missed, with an error in a change of 13% (15% among films), against a bar of 10% and 69% for predicting no change", "least_change_taken_as_resolved": "17%"}}}, "known_limit": "In the comparison with measurements, five of nine films with much La or Zr had a calculated κ of 1.6 to 1.8 times the measured one, though two of LaLuO₃ had a third too little. So a rise in κ that comes from adding either may not be real.", "density_g_per_cm3": {"mean": 7.668, "standard_error": 0.05, "cells": 6}, "youngs_modulus_gpa": {"mean": 104.612, "standard_error": 4.258, "cells": 6}, "refractive_index": {"mean": 2.061, "standard_error": 0.01, "cells": 4}, "static_dielectric_constant": {"mean": 20.869, "standard_error": 0.936, "cells": 4}, "tauc_gap_ev": {"mean": 5.024, "standard_error": 0.107, "cells": 4}, "mean_coordination": {"mean": 6.451, "standard_error": 0.05, "cells": 6}, "mean_bond_length_angstrom": {"mean": 2.261, "standard_error": 0.005, "cells": 6}, "formation_energy_ev_per_atom": {"mean": -3.74, "standard_error": 0.003, "cells": 6}, "reuss_lower_bound_on_youngs_modulus_gpa": 93.626, "neighbours": {"Hf": {"O": {"number": 6.102, "median_distance_angstrom": 2.096}}, "La": {"O": {"number": 7.155, "median_distance_angstrom": 2.498}}, "O": {"Hf": {"number": 1.856, "median_distance_angstrom": 2.096}, "La": {"number": 1.549, "median_distance_angstrom": 2.498}, "Ti": {"number": 0.17, "median_distance_angstrom": 1.894}}, "Ti": {"O": {"number": 5.077, "median_distance_angstrom": 1.894}}}, "spectrum": {"note": "Near and below the gap it includes the defect states that so fast a quench leaves.", "photon_energy_ev": [4.0, 4.5, 5.0, 5.5, 6.0, 6.5, 7.0, 7.5, 8.0], "epsilon_2": [0.0, 0.001, 0.048, 0.236, 0.687, 1.628, 3.201, 4.556, 4.945]}, "notes_on_the_results": {"remarks": ["2 of the 6 melts showed Bragg peaks at first, and ended amorphous only when cooled again, faster.", "HSE06's highest filled and lowest empty levels at Γ, which may be a defect's, lie 4.99, 5.16, 4.60, 4.53 eV apart in the cells. It puts the six levels on each side of the gap 1.20 eV further apart, on average, than r²SCAN does.", "Tauc's line is fitted to the cells' mean r²SCAN spectrum of independent electrons, raised by that much, where α is 30,000 to 200,000 cm⁻¹. α first reaches 10,000 cm⁻¹ at 5.20 eV and 100,000 cm⁻¹ at 6.10 eV.", "The cells' own indices are 2.032, 2.068, 2.060, 2.082, and those cells' mean density is 7.658 g/cm³."]}, "run_times": ["melt and quench on the learned potential PET-MAD-S 1.6 (with VASP's single points, to correct its pressure), 6 runs (98 to 101 atoms): 5,524 to 7,568 s each on 4 vCPUs (AMD EPYC).", "r²SCAN+rVV10 relaxation in VASP, 6 runs (98 to 101 atoms): 550 to 1,043 s each on 16 vCPUs (AMD EPYC, Intel Xeon).", "r²SCAN response to a field in VASP, 4 runs (98 to 101 atoms): 1,233 to 2,279 s each on 16 vCPUs (AMD EPYC, Intel Xeon).", "r²SCAN+rVV10 force constants in VASP, 4 runs (98 to 101 atoms): 999 to 1,379 s each on 16 vCPUs (AMD EPYC, Intel Xeon).", "r²SCAN+rVV10 elastic constants in VASP, 6 runs (98 to 101 atoms): 1,649 to 2,987 s each on 16 vCPUs (AMD EPYC, Intel Xeon).", "HSE06 levels in VASP, 4 runs (98 to 101 atoms): 415 to 613 s each on 16 vCPUs (AMD EPYC, Intel Xeon).", "r²SCAN optical spectrum in VASP, 4 runs (98 to 101 atoms): 654 to 1,515 s each on 16 vCPUs (AMD EPYC, Intel Xeon)."]}